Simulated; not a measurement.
{"film": "amorphous In–Ga–Zn oxide (In:Ga:Zn = 3:1:2)", "defect": "one added H", "method": "Plane-wave PAW DFT in VASP 6.6.1, with the potentials In_d, Ga_d_GW, Zn, O and H, at 450 eV, in a periodic amorphous cell of about 72 metal atoms, made self-consistent at the one k-point (¼, ¼, ¼). Each run begins with a rough one in PBEsol, which in a charged cell gives a BRMIX warning, as it starts from neutral atoms. Every run is a single point at a structure that r²SCAN relaxed in our DFT code, in a cell that a learned potential had quenched. A defect's structure is a minimum from a search about one site. It needn't be the lowest there, nor its charge the stable one. The cell has one defect for about 100 O, and a uniform background cancels any charge. Its O are matched to the perfect film's by the least movement, which also names any vacant site, and a distance from the defect is from the nearest of that site and its H. r²SCAN and LAK are meta-GGAs, and HSE06 is a screened hybrid. A shift is a core electron's binding energy, as XPS sees it, less its element's mean in the perfect cell. An initial-state shift has no hole, and is that of the depth of r²SCAN's 1s level, for the metals too. A shift with the hole comes from the cost in total energy of taking an electron from one atom's O 1s, In 3d, Ga 2p or Zn 2p shell and out of the cell, while the valence electrons relax, without spin, and the atoms and the other core electrons are held. That cost less the 1s level's depth is set against its mean over eight O, or two atoms of that metal, drawn at random from the perfect cell, and the difference is added to the initial-state shift. A defect's cell is aligned with the perfect one on the levels of the half of the atoms that lie furthest from the defect. The atoms described are any hydroxyl's O, the nearest metal to any H on metal and, where electrons are trapped, the nearby metal or pair of metals whose spheres gain most s electrons in r²SCAN. Beside an H, those must also match the metals that hold the electrons in our DFT code. If that leaves no O or no metal, the most changed one is added, which is that within 4 Å whose 1s level the defect moves most, up or down. In, Ga and Zn count as bonded to O within 2.65, 2.35 and 2.5 Å, and to H within 2.45, 2.2 and 2.25, and H to O within 1.3.", "film's_making": "The film is modelled by 7 cubic, periodic and stoichiometric cells of 168 atoms, with no surface and no hydrogen of their own. A learned potential cooled each from a melt, at 10 K/ps from 1,900 to 700 K, at no pressure. 1 more of this film's cells was dropped for beginning to crystallise. r²SCAN relaxed the cells to zero pressure, though a cube keeps a shear stress of about 1 GPa, and aged them: it put a vacancy (neutral, and +2) or a proton at each O, or a hydride beside each metal atom, relaxed, undid that and relaxed again, and kept any form that was over 0.04 eV lower with no O–O or metal–metal bond. A wider search can still find lower ones. A sputtered or ALD film isn't made so, and its structure may differ.", "known_errors": "An initial-state shift can have the wrong sign beside a defect: in our first 450 or so defects, r²SCAN's hole added 0.4 to 1.0 eV at a hydroxyl, and took 0.3 to 1.0 eV from a metal with trapped electrons, 0.2 ± 0.1 from a hydride's metal and 0.1 ± 0.2 from an O beside a vacancy. Beside a charged defect that was alone, with no free carriers, the shifts would be roughly 0.2 eV higher for each positive charge and lower for each negative one, which can be 100% of them, and that isn't added. The few drawn atoms leave the zero of the shifts with a hole unsure by about 0.04 eV, or 8% of a shift of 0.5 eV. In five defects' cells, a cutoff of 600 eV or four k-points moved r²SCAN's shifts by at most 0.01 eV, or 2% of their mean size. Between gases, such shifts were within about 5% of those of PySCF with all electrons, though each metal had only two or three gases. No larger cell was tried, and no second code has repeated a film.", "lab_check": "Against hydroxyls' measured O 1s shifts in eight crystalline hydroxides and oxyhydroxides, r²SCAN's were 14% (0.16 eV) off on average, mostly too small, which passes our bar of 25%. LAK's and HSE06's were 12% off. In amorphous InGaZnO₄, ZnGa₂O₄ and ZnAl₂O₄, seven separations of O 1s from a metal's line, less the same in that metal's own oxide, were 92% (0.23 eV) off in r²SCAN, which misses that bar, though the sources themselves scatter by 0.1 to 0.3 eV. The shifts of metal–metal bonds in GaSe and InSe had the right sign and were 33% too small, but are too few for a test. No shift at a vacancy or a hydride was checked.", "series": "XPS shifts: added H atoms in amorphous In–Ga–Zn oxide (In:Ga:Zn = 3:1:2)", "cell": {"name": "cell 3, site 132", "atoms_with_no_defect": "In36 Ga12 Zn24 O96", "side_Å": 13.04, "film's_density_g/cm³": 6.19}, "charge": "−1", "hydrogen_is": "a hydroxyl", "atoms_within_4_Å_of_the_defect_or_described_below,_by_their_numbers_in_this_cell,_xyz_in_Å": "H 168: 0.00 0.00 0.00; O 160: 0.73 0.67 0.06; O 137: -1.10 -1.29 0.25; Zn 62: 0.94 0.63 2.09; Zn 71: 2.35 -0.36 -0.43; Zn 59: -2.23 -0.42 -1.08; O 86: -1.12 0.78 -2.16; O 140: 1.42 -1.67 -1.60; In 28: 0.22 2.29 -1.64; In 14: -0.18 -2.76 -0.82; O 111: 0.54 -1.23 2.68; Zn 58: -1.28 -1.79 2.09; O 132: -0.60 1.67 2.78; In 30: 0.36 -0.55 -3.24; O 124: -1.22 -1.82 -2.54; O 101: -3.20 0.95 0.30; O 85: -0.94 3.24 -0.16; O 145: 1.72 1.13 -2.76; In 33: -2.10 2.51 1.34; O 167: 3.16 -1.49 0.91; Zn 55: 1.88 -2.49 1.93; Ga 37: 2.44 2.51 2.36", "about_this_form": ["Its H is bonded as at charge +1, and metals nearby trap the two further electrons. Except in Ga-rich films with no In, such forms nearly always lie over their site's form at +1 in HSE06, even with the Fermi level at the conduction edge."], "atoms": [{"line": "O 1s of atom 160", "is": "a hydroxyl's O", "neighbours_(and_how_many_O_each_metal_has)": "Zn at 1.99 Å (4 O), Zn at 2.04 Å (3 O), In at 2.40 Å (6 O); H at 0.995 Å", "from_the_defect_Å": 1.0, "in_the_perfect_film": "Ga at 1.84 Å (4 O), Zn at 1.96 Å (4 O), Zn at 2.02 Å (4 O)", "moved_from_there_Å": 1.27, "initial-state_shift_in_r²SCAN_eV": 0.31, "of_which_the_change_from_the_perfect_film_eV": -0.04, "shift_with_the_hole_eV": {"r²SCAN": 0.83, "LAK": 0.93, "HSE06": 0.78}}, {"line": "Ga 2p of atom 37", "is": "a metal with a share of the trapped electrons", "neighbours": "O at 1.88, 1.94 and 2.00 Å; nearest metal Zn at 2.42 Å", "from_the_defect_Å": 4.23, "in_the_perfect_film": "O at 1.84, 1.85, 1.87 and 1.91 Å; nearest metal Zn at 2.79 Å", "moved_from_there_Å": 0.39, "s_electrons_gained_in_r²SCAN": 0.16, "initial-state_shift_in_r²SCAN_eV": 0.02, "of_which_the_change_from_the_perfect_film_eV": -0.19, "shift_with_the_hole_eV": {"r²SCAN": -0.5, "LAK": -0.49, "HSE06": -0.57}}, {"line": "Zn 2p of atom 62", "is": "a metal with a share of the trapped electrons", "neighbours": "O at 1.98, 1.99 and 2.04 Å; nearest metal Ga at 2.42 Å", "from_the_defect_Å": 2.37, "in_the_perfect_film": "O at 1.96, 1.96, 1.98 and 2.07 Å; nearest metal Zn at 2.72 Å", "moved_from_there_Å": 0.96, "s_electrons_gained_in_r²SCAN": 0.06, "initial-state_shift_in_r²SCAN_eV": 0.46, "of_which_the_change_from_the_perfect_film_eV": 0.34, "shift_with_the_hole_eV": {"r²SCAN": -0.16, "LAK": -0.21, "HSE06": -0.21}}], "other_atoms_within_4_Å": {"columns": "the atom (and its neighbours), its distance from the defect in Å, its initial-state shift in r²SCAN, and the change in that from the perfect film, in eV", "rows": ["O 137 (InZn2, was InZn3) 1.72 -0.38 -0.53", "Zn 71 (4 O) 2.42 -0.24 -0.15", "Zn 59 (5 O) 2.51 -0.66 -0.22", "O 86 (In3Zn) 2.55 -0.57 -0.49", "O 140 (In3Zn) 2.72 0.07 -0.31", "In 28 (6 O, was 5 O) 2.82 -0.54 -0.23", "In 14 (5 O) 2.89 0.00 -0.36", "O 111 (Zn4) 3.00 0.06 0.10", "Zn 58 (4 O) 3.04 -0.40 -0.16", "O 132 (In2Zn2) 3.29 -0.01 0.01", "In 30 (6 O) 3.31 -0.25 -0.41", "O 124 (In3Zn) 3.35 -0.76 -0.25", "O 101 (In3Zn) 3.35 -0.11 -0.04", "O 85 (In3) 3.37 -0.38 0.05", "O 145 (In3, was In3Zn) 3.44 -0.19 -0.53", "In 33 (5 O) 3.54 -0.08 0.16", "O 167 (InZn2) 3.61 -0.73 -0.04", "Zn 55 (4 O) 3.67 -0.41 0.02"]}, "initial-state_shifts_in_r²SCAN_of_the_cell's_95_O_other_than_a_hydroxyl's": {"mean_change_from_the_perfect_film_of_the_10_within_4_Å_eV": -0.2, "greatest_eV": {"here": 0.9, "at_the_same_sites_in_the_perfect_film": 0.95}, "number_over_+0.8_eV": {"here": 1, "at_the_same_sites_in_the_perfect_film": 2}}, "rough_addition_to_the_shifts_beside_the_defect_if_it_were_alone,_with_no_background_or_free_carriers,_as_a_point_charge_in_the_film's_calculated_static_permittivity_eV": -0.19, "mean_seconds_for_one_hole_on_16_vCPUs,_with_the_last_two_starting_from_r²SCAN's_orbitals": {"the start in PBEsol": 314, "r²SCAN": 522, "LAK": 636, "HSE06": 3208}, "run_times": ["r²SCAN ground state, with core levels and field gradients, in VASP, 2 runs (168 to 169 atoms): 530 to 746 s each on 16 vCPUs (AMD EPYC, Intel Xeon).", "single points with a core hole in r²SCAN, then LAK, then HSE06, in VASP, 3 runs (169 atoms): 4,477 to 4,894 s each on 16 vCPUs (AMD EPYC).", "LAK ground state, with core levels and field gradients, in VASP (169 atoms): 1,209 s on 16 vCPUs (AMD EPYC).", "HSE06 ground state, with core levels and field gradients, in VASP (169 atoms): 2,582 s on 16 vCPUs (Intel Xeon)."]}